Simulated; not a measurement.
{"formula": "Sr2CePaAs4", "space_group": "P2/m", "property": "relaxed structure and formation energy", "method": {"name": "r²SCAN+rVV10", "program": "dft", "known_error": "On compounds of Pa to Cm in our tests, with or without rVV10, it missed over 50 measured formation enthalpies by 0.07 to 0.08 eV per atom and 147 volumes by 2.2% on average. Its competing phases and elements may have used any of our builds. Put on one zero, their energies agreed within 0.13 meV per atom in nine of ten, but about one magnetic run in fifty ended in another state."}, "notes": ["A learned potential took the relaxation's first steps, and DFT finished it. No distortion of lower symmetry was looked for, except any that an order of spins or orbitals brings, so the crystal may be unstable against one.", "The hull is built from a list of measured and predicted phases of these elements, in the same method. Most of those were relaxed by a learned potential and then loosely by DFT, which in a few left the potential's cell as it was.", "In our tests the cohesive energies of Th to Cm missed by up to 1 eV per atom.", "A label such as Sr1 counts that element's sites, in the structure's order.", "Our list of phases has no other structure of this formula, so none was compared.", "Few compounds of Pa have been made, so a missing competing phase is likelier than usual.", "r²SCAN leaves the 4f electron of trivalent Ce at the Fermi level, which can make an insulator a metal. A partly filled 4f shell has several states in r²SCAN, and a calculation can end in one that is up to 0.1 eV per atom above the lowest.", "Protactinium has no stable isotope, so this crystal is radioactive.", "r²SCAN+rVV10 can give a metal moments that are too large, or that the real one lacks, and can choose the wrong order.", "The moment on Ce is the spin alone, without the orbital moment, which opposes the spin and is usually larger."], "caution": "Some of these results are doubtful; see the notes after them.", "structure": {"cell": {"a": 7.44, "b": 4.302, "c": 7.509, "beta": 109.16}, "sites": [["Sr", "1a", 0, 0, 0], ["Sr", "1e", 0.5, 0.5, 0], ["Ce", "1f", 0, 0.5, 0.5], ["Pa", "1g", 0.5, 0, 0.5], ["As", "2m", 0.2563, 0, 0.7232], ["As", "2n", 0.2721, 0.5, 0.2806]], "relaxed_in": "r²SCAN+rVV10", "before_relaxation": {"source": "a calculated one from the Alexandria database", "space_group": "P2/m", "cell": {"a": 7.458, "b": 4.307, "c": 7.538, "beta": 109.18}, "sites": [["Sr", "1a", 0, 0, 0], ["Sr", "1e", 0.5, 0.5, 0], ["Ce", "1f", 0, 0.5, 0.5], ["Pa", "1g", 0.5, 0, 0.5], ["As", "2m", 0.2511, 0, 0.7204], ["As", "2n", 0.2699, 0.5, 0.2821]]}}, "values": {"formation_energy_eV_per_atom": -1.489, "energy_above_hull_meV_per_atom": 11, "cohesive_energy_eV_per_atom": 4.91, "band_gap_eV": 0.0, "states_at_fermi_level_per_eV_per_atom": 0.26, "unenhanced_sommerfeld_coefficient_mJ_per_K2_per_mol_of_atoms": 0.61, "density_g_per_cm3": 6.19, "volume_Å3_per_atom": 28.38, "magnetic_order": "ferromagnetic", "kind_of_order_is_decided_in_this_method": false, "net_moment_μB_per_formula_unit": 0.97, "formation_energy_with_spin_orbit_eV_per_atom": -1.499, "band_gap_with_spin_orbit_eV": 0.0, "states_at_fermi_level_with_spin_orbit_per_eV_per_atom": null, "dimensions_of_bonding": 3, "is_polar": false, "nearest_neighbours_Å": {"Pa–As": 2.84, "Ce–As": 3.0, "Sr–As": 3.11}, "neighbours": {"Sr1": "6 As (4 at 3.22 and 2 at 3.25 Å) [SrAs₆ octahedron, angles 84 to 96°]", "Sr2": "6 As (2 at 3.11 and 4 at 3.12 Å) [SrAs₆ octahedron, angles 83 to 97°]", "Ce": "6 As at 3.00 Å [CeAs₆ octahedron, angles 84 to 96°]", "Pa": "6 As (2 at 2.84 and 4 at 2.90 Å) [PaAs₆ octahedron, angles 84 to 96°]", "As1": "1 Pa at 2.84 Å, 2 Ce at 3.00 Å and 3 Sr (2 at 3.12 and 1 at 3.25 Å)", "As2": "2 Pa at 2.90 Å, 1 Ce at 3.00 Å and 3 Sr (1 at 3.11 and 2 at 3.22 Å)"}, "lowest_mixture_of_other_formulas": [{"formula": "Sr2PaAs3", "space_group": "Fddd", "share_of_atoms": 0.75, "formation_energy_eV_per_atom": -1.427, "structure_is_from": "Alexandria"}, {"formula": "CeAs", "space_group": "Fm-3m", "share_of_atoms": 0.25, "formation_energy_eV_per_atom": -1.717, "structure_is_from": "the Materials Project"}], "energy_above_that_mixture_meV_per_atom": 11}, "notes_on_the_results": {"notes": ["The values with spin–orbit coupling rest on a further run, with no atom moved and the spins started along c. All the others leave it out. With Pa to Cm we haven't tested the coupling's effect on the formation energy against measurement, and it can differ much between functionals and between programs. The states vary steeply with energy near the Fermi level, so their average can be far from the density at that level itself.", "The states at the Fermi level are averaged over about 0.1 eV. Its bands overlap so little that this average may be what gives it most of them, so they and the Sommerfeld coefficient are only rough.", "Through its 6 As, Sr1 shares edges with 6 Sr, 4 Ce and 2 Pa, and corners with 6 Pa. Through its 6 As, Sr2 shares edges with 6 Sr, 2 Ce and 4 Pa, and corners with 6 Ce. Through its 6 As, Ce shares edges with 6 Sr, 2 Ce and 4 Pa, and corners with 6 Sr. Through its 6 As, Pa shares edges with 6 Sr, 4 Ce and 2 Pa, and corners with 6 Sr.", "The formation energy is relative to fcc Sr (ferromagnetic in r²SCAN+rVV10, unlike the real metal; the moments lower that metal by about 8 meV per Sr atom), fcc Ce, tetragonal Pa and grey As.", "The magnetic order is undecided, since the lowest states are too close to rank with confidence.", "It has no gap, as the valence and conduction bands overlap, by at least 0.07 eV. DFT can miss strong correlation in the 5f bands of protactinium, so the real states at the Fermi level may be quite different.", "With spin–orbit coupling it has no gap, as the valence and conduction bands, of both spins together, overlap by at least 0.06 eV. Without it there is none, as they overlap by at least 0.07 eV. The two overlaps come from different k-points, so a change in them needn't all be the coupling's."]}, "run_times": {"relaxation_and_ground_state": ["The learned potential PET-MAD, first guess at the structure, which DFT may not use (8 atoms): 7 s on 4 vCPUs (AMD EPYC).", "r²SCAN+rVV10 single point (8 atoms, 48 k-points, spin-polarised): 18 s on 4 vCPUs (Intel Xeon).", "r²SCAN+rVV10 single point, 16 runs: from 6 s (8 atoms, 224 k-points, light settings) to 36 s (8 atoms, 432 k-points, spin-polarised) on 16 vCPUs, summing to 6.1 min.", "r²SCAN+rVV10 relaxation (8 atoms, 168 k-points, spin-polarised, 6 steps): 29 s on 16 vCPUs (Intel Xeon).", "r²SCAN+rVV10 single point with band energies, 4 runs (8 atoms, 432 k-points, spin-polarised): from 21 s (bands at 16 k-points) to 38 s (bands at 21 k-points) on 16 vCPUs (Intel Xeon), summing to 2.0 min.", "r²SCAN+rVV10 single point with density of states (8 atoms, 80 k-points, 640-point k-mesh for the density of states, spin-polarised): 12 s on 16 vCPUs (Intel Xeon).", "r²SCAN+rVV10+SOC single point with density of states (8 atoms, 80 k-points, 640-point k-mesh for the density of states): 51 s on 16 vCPUs (Intel Xeon).", "r²SCAN+rVV10+SOC single point with band energies (8 atoms, 80 k-points, bands at 14 k-points): 50 s on 16 vCPUs (Intel Xeon).", "Together these used 2.8 vCPU-hours."]}}